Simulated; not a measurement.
{"formula": "HgCd3Se4", "space_group": "P-43m", "property": "surface energy and band edges", "of": {"face": "(3 1 0)", "terminations": ["Hg (out of HgCdSe2), with Se (out of Cd2Se2) at 0.97 Å, HgCdSe (out of HgCdSe2) at 1.94 Å, CdSe2 (out of Cd2Se2) at 2.90 Å and HgCdSe2 at 3.87 Å beneath it as cut", "Cd (out of Cd2Se2), with Se (out of HgCdSe2) at 0.98 Å, Cd2Se (out of Cd2Se2) at 1.93 Å, CdSe2 (out of HgCdSe2) at 2.90 Å and Cd2Se2 at 3.87 Å beneath it as cut"]}, "method": {"name": "r²SCAN+rVV10 on a slab", "program": "dft"}, "notes": ["The cut isn't flat, but goes round some atoms.", "The cut breaks 5.9 Cd–Se (2.64 Å) and 4.2 Hg–Se (2.66 Å) bonds per nm², for the two new faces together.", "The slab's two sides differ, so its energy and stress are their means, and any pair of numbers is in the order of the terminations.", "The slab is bare and stoichiometric. A learned potential (PET-OMat) chose its cut and starting positions, from which r²SCAN+rVV10 relaxed it, with its middle held.", "The values leave out spin–orbit coupling.", "The remaining notes are on the crystal's structure and ground state.", "Without spin–orbit coupling, a narrow gap in r²SCAN+rVV10 of a compound of Sb, Te, Hg or Tl can be too wide as well as too narrow.", "With spin–orbit coupling a gap in r²SCAN+rVV10 is usually too narrow, so it needn't be nearer the real one than the gap without."], "caution": "Some of these results are doubtful; see the notes after them.", "structure": {"cell": {"a": 6.112}, "sites": [["Hg", "1a", 0, 0, 0], ["Cd", "3c", 0, 0.5, 0.5], ["Se", "4e", 0.2516, 0.2516, 0.2516]], "relaxed_in": "r²SCAN+rVV10", "starting_structure": "a calculated one from the Alexandria database", "slab": {"atoms": 48, "thickness_A": 11.6, "surface_cell": {"a": 6.11, "b": 19.33, "gamma": 90.0}}}, "values": {"mean_surface_energy_J_per_m2": null, "ionisation_energy_eV": null, "electron_affinity_eV": null}, "ground_state": {"method": "r²SCAN+rVV10", "program": "dft", "energy_above_hull_meV_per_atom": 9, "magnetic_order": "none"}, "notes_on_the_results": {"notes": ["More than 3.5 Å below the face, neighbouring atoms move 0.7 Å against each other as the slab relaxes, so it may no longer be a piece of this crystal. So its figures are unreliable, and none is given as a value."], "on_the_method": {"known_error": "None applies, since it gives no value."}}, "run_times": {"this_property": ["The learned potential PET-OMat, first guess at the structure, which DFT may not use (8 atoms): 12 s on 4 vCPUs (Intel Xeon).", "The learned potential PET-OMat, screening and relaxations of candidate slabs, 4 runs (at most 128 atoms): from 32 s (1 face) to 2.4 min (9 faces) on 16 vCPUs, summing to 5.6 min.", "r²SCAN+rVV10 single point, 12 runs: from 28 s (32 atoms, 25 k-points, cell with vacuum) to 7.6 min (128 atoms, 21 k-points, cell with vacuum) on 16 vCPUs (AMD EPYC), summing to 30 min.", "r²SCAN+rVV10 single point, 9 runs: from 10 s (8 atoms, 160 k-points) to 4.2 min (8 atoms, 1,092 k-points) on 4 vCPUs, summing to 12 min.", "r²SCAN+rVV10 relaxation in a fixed cell, 4 runs (cell with vacuum): from 44 s (24 atoms, 12 k-points, 4 steps) to 2.7 min (48 atoms, 8 k-points, 6 steps) on 16 vCPUs (AMD EPYC), summing to 5.6 min.", "r²SCAN+rVV10 relaxation in a fixed cell (24 atoms, 16 k-points, cell with vacuum, 5 steps): 5 s on one H100 GPU.", "r²SCAN+rVV10 single point with band energies, 2 runs (cell with vacuum): 47 s (32 atoms, 25 k-points, bands at 13 k-points) and 97 s (40 atoms, 20 k-points, bands at 16 k-points) on 16 vCPUs (AMD EPYC).", "r²SCAN+rVV10 single point with band energies (8 atoms, 5×5×5 k-mesh, bands at 1 k-point): 9 s on 4 vCPUs (AMD EPYC).", "HSE06 single point (8 atoms, 5×5×5 k-mesh): 29 s on 16 vCPUs (Intel Xeon).", "HSE06 single point, 2 runs (24 atoms, cell with vacuum): 9.8 min (6 k-points) and 10 min (9 k-points) on 16 vCPUs (AMD EPYC).", "Together these used 18 vCPU-hours and 5 s of an H100.", "These runs were for 5 cuts of its faces together."]}}